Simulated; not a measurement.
{"subject": "A step of wet etching: the Si–Cl bond of Si(SiH₃)₃–Cl, attacked in water by water, helped by NH₄⁺, with 3 further water molecules", "context": "The cluster is a free molecule that stands for one site of silicon after a halogen's etch, with no lattice to hold it. The etchant is met in ammonium salts. Clusters and etchants are crossed systematically, so this needn't be a workable etch, and one step's rate isn't a film's etch rate.", "cluster_smiles": "[SiH3][Si:1]([SiH3])([SiH3])[Cl:2]", "etchant_smiles": "[OH2:3].[NH4+]", "numbered_atoms": "1 is the centre, 2 leaves it, and 3 or an atom like it attacks. Protons on N, O, S and halogens are free to move, so the names are of the starting forms.", "total_charge": 1, "method": {"search": "A learned potential (OrbMol-v2), with a correction for the solvent that we fitted to DFT, searched at random for the complexes, intermediates and saddles, with protons passing directly or by way of the other molecules. It kept only paths on which the named etchant breaks the named bond, though a water may bind the centre too, and which leave the cluster's other bonds whole. So an attack by another of the molecules, on another bond or on a capping group may be faster. Most of that search ran on a quicker network that we taught to copy the potential, which then refined the lowest. All structures are closed shells, so no path by way of radicals, or of the solid's own electrons and holes, was searched.", "structures_and_vibrations": "B3LYP-D4 in PySCF, in a C-PCM continuum of water with SMD's radii (but at least 2 Å for metals), then converged the lowest candidates, followed each saddle downhill to both its ends by relaxations in short steps, and gave the vibrations, by differences of its forces. Its basis is def2-SVP on H to F, and def2-TZVP on heavier atoms without the main groups' f functions, with diffuse functions on N, chalcogens and halogens. Every structure, vibration and energy here is from DFT or beyond. ", "energies": "Final energies are single points by PySCF, in the def2-TZVPD basis with density fitting, in SMD's continuum of water at 25 °C, with SMD18's radii for Br and I and at least 2 Å for each metal. Elements past Kr have def2's scalar-relativistic core potentials, and there is no other relativity, no spin–orbit coupling and no counterpoise correction. The second continuum is C-PCM, with 1.2 times the van der Waals radii (1.32 Å for H, and at least 2.4 Å for metals) and no surface tensions. The values in a vacuum are on the same structures. There most ions with two or more negative charges don't bind their last electrons, which only the basis holds in. CCSD(T) is a composite estimate of its basis limit in a vacuum, with ωB97M-V's solvation energy added: Hartree–Fock in quadruple zeta, MP2's correlation extrapolated from triple and quadruple zeta (both by PySCF), and Psi4's DLPNO-CCSD(T) less its local MP2 in triple zeta, with its normal cut-offs, but for a tight one on pairs and looser ones on triples. The bases are jun-cc-pV(n+d)Z for H, B to F and Al to Cl, cc-pwCVnZ for the d block, and aug-cc-pwCVnZ less its highest diffuse shell for the heavier p block, with core potentials from Cu on. The d block's outer cores and the heavier p block's d shells are correlated, and other cores are frozen. On 14 small reactions of ours, the local approximation was 0.014 eV (0.6% of their mean size) from canonical CCSD(T) on average, and at most 0.04 eV (3%), and bound every complex a little too weakly.", "charges_and_bond_orders": "Charges, Wiberg's bond orders (both in intrinsic atomic orbitals) and frontier levels are ωB97M-V's in SMD. Atoms are numbered by their lines in that point's own structure, and angles are in degrees.", "free_energies": "A free energy adds to each method's energy the zero-point and thermal terms of a rigid rotor and harmonic oscillator, with Grimme's free-rotor entropy for soft modes, at 1 mol/L. Each state is the lowest arrangement that was found for it, with no symmetry number or entropy of conformers, so values are for one bond. Changes of conformer and of hydrogen bonds, the moves of protons away from an intermediate's centre or within the reactants' and products' complexes, and a metal's uptake of water are all taken to be fast.", "barriers_and_rates": "The barrier is the largest rise in free energy along the path, from the separate reactants, their complex, or any intermediate that is reached before that rise's top. B3LYP-D4, with estimated thermal terms, judges which minima off the path are so reached. But where such a minimum seemed deep enough to raise the barrier, and its way in lay within about 30 kJ/mol of that top, ωB97M-V at 25 °C settles it for all methods. Every method's barrier is along the path that is lowest by ωB97M-V, which needn't be its own lowest. Rates are Eyring's, with no tunnelling or recrossing. The continuum is that of pure water at 25 °C at every temperature, which is a rough stand-in for a hot or concentrated bath, and its own entropy is counted in the energy. Bringing molecules together costs a gas's entropy here, so a barrier from the separate reactants probably grows too fast with temperature, by roughly 15 kJ/mol in 100 K, and these rates give no reliable activation energy."}, "known_errors": "These calculations missed their check against measurements, in every method. On 31 measured rates of molecules in water, ωB97M-V's barriers are 13 kJ/mol (17%) off on average, which is over a hundredfold in rate. It orders 49 of 53 clearly different pairs of molecules' rates rightly, but its differences are about as far off as the measured ones are large. Against 19 etch rates of Si, Ge and their compounds, each taken as one site's barrier, it's 27 kJ/mol (30%) off, and orders only 16 of 21 clear pairs rightly, so it doesn't predict selectivities. Its 22 activation energies are 30 kJ/mol (51%) too low on average. No molecule tested an oxidation, fluoride's attack on Si, or any bond of Si or Ge but Si–O, and nothing tested HfO₂, ZrO₂, a low-k film or any III–V compound but AlN. Water's own path also runs in such a bath, so a barrier above water's doesn't mean that this etchant slows the step. In our own tests, three new searches in place of the one, with an earlier and less thorough way of following them up, moved 102 barriers by 4 kJ/mol (6%) on average, 13 of them by over 10, and by at most 26. Converging and vibrating the structures again in a triple-zeta basis on every atom moved 21 smaller cases' barriers by 1.2 kJ/mol (1.4%) on average, and by at most 4. The forces leave out the grid's response. Adding it, on a finer grid, moved 34 structures' free energies by 0.3 kJ/mol on average (0.4% of a typical barrier), and by at most 3.", "separate_reactants": {"about": "The zero of every level is the cluster alone at 1 mol/L, and the etchant together with its waters at 1 mol/L, each in the continuum. The etchant's waters are arranged as in a further search, for forms with fewer hydrogen bonds, whose softer vibrations lower the free energy. ", "cluster": {"centre": "Si2", "centre's_charge": 0.22, "centre's_neighbours": [{"atoms": "Si2–Cl5", "group": "Cl, which leaves", "length_ang": 2.128, "bond_order": 0.82, "charge": -0.38, "hydrogen_bonds_accepted": 0}, {"atoms": "Si2–Si1", "group": "SiH₃", "length_ang": 2.348, "bond_order": 0.97, "charge": 0.42, "angle_from_the_leaving_atom": 107}, {"atoms": "Si2–Si3", "group": "SiH₃", "length_ang": 2.348, "bond_order": 0.97, "charge": 0.41, "angle_from_the_leaving_atom": 106}, {"atoms": "Si2–Si4", "group": "SiH₃", "length_ang": 2.348, "bond_order": 0.97, "charge": 0.42, "angle_from_the_leaving_atom": 107}], "highest_filled_eV": -9.617, "lowest_empty_eV": 0.582}, "etchant_with_its_waters": {"molecules": "NH₄⁺ + 4 H₂O", "highest_filled_eV": -11.827, "imaginary_modes_counted_as_real_per_cm": ["42i", "26i", "24i"]}}, "mechanism": "direct: no adduct of the new group was found to lie on the path", "lowest_path_found": [{"point": "the reactants' complex", "molecules": "Si₄H₉Cl + NH₄⁺ + 4 H₂O", "free_energy_at_25_C_kJ_per_mol": {"ωB97M-V": 35.7, "PBE0-D3(BJ)": 36.0, "r²SCAN-D4": 33.0, "LC-ωPBE-D3(BJ)": 37.6, "ωB97M-V in C-PCM": 41.8}, "energy_without_thermal_terms_by_ωB97M-V_kJ_per_mol": -50.1, "centre": "Si2", "centre's_charge": 0.23, "centre's_neighbours": [{"atoms": "Si2–Cl5", "group": "Cl, which leaves", "length_ang": 2.163, "bond_order": 0.76, "charge": -0.42, "hydrogen_bonds_accepted": 0}, {"atoms": "Si2–Si1", "group": "SiH₃", "length_ang": 2.349, "bond_order": 0.97, "charge": 0.42, "angle_from_the_leaving_atom": 105}, {"atoms": "Si2–Si3", "group": "SiH₃", "length_ang": 2.346, "bond_order": 0.98, "charge": 0.41, "angle_from_the_leaving_atom": 100}, {"atoms": "Si2–Si4", "group": "SiH₃", "length_ang": 2.351, "bond_order": 0.97, "charge": 0.42, "angle_from_the_leaving_atom": 104}], "imaginary_modes_counted_as_real_per_cm": ["60i"]}, {"point": "saddle 1", "what": "Between the two ends of its descents, Si2–O8 forms, Si2–Cl5 breaks and H26 moves from O8 to O6.", "unstable_mode_per_cm": "524i", "that_mode_mostly_changes": ["O6–H26", "O8–H26"], "free_energy_at_25_C_kJ_per_mol": {"ωB97M-V": 54.6, "PBE0-D3(BJ)": 51.2, "r²SCAN-D4": 46.2, "LC-ωPBE-D3(BJ)": 55.8, "ωB97M-V in C-PCM": 60.4}, "energy_without_thermal_terms_by_ωB97M-V_kJ_per_mol": -31.5, "centre": "Si2", "centre's_charge": 0.35, "centre's_neighbours": [{"atoms": "Si2–Cl5", "group": "Cl, which leaves", "length_ang": 2.622, "bond_order": 0.3, "charge": -0.67, "hydrogen_bonds_accepted": 0}, {"atoms": "Si2–Si1", "group": "SiH₃", "length_ang": 2.339, "bond_order": 0.97, "charge": 0.41, "angle_from_the_leaving_atom": 82}, {"atoms": "Si2–Si3", "group": "SiH₃", "length_ang": 2.338, "bond_order": 0.98, "charge": 0.42, "angle_from_the_leaving_atom": 82}, {"atoms": "Si2–Si4", "group": "SiH₃", "length_ang": 2.339, "bond_order": 0.98, "charge": 0.42, "angle_from_the_leaving_atom": 82}, {"atoms": "Si2–O8", "group": "OH₂", "length_ang": 1.873, "bond_order": 0.45, "charge": -0.75, "hydrogen_bonds_accepted": 1, "angle_from_the_leaving_atom": 178}], "other_changing_bonds": [{"atoms": "O6–H26", "length_ang": 1.219, "bond_order": 0.41}, {"atoms": "O8–H26", "length_ang": 1.196, "bond_order": 0.43}]}, {"point": "the products' complex", "molecules": "Si₄H₁₀O + Cl⁻ + NH₄⁺ + H₃O⁺ + 2 H₂O", "free_energy_at_25_C_kJ_per_mol": {"ωB97M-V": 28.1, "PBE0-D3(BJ)": 16.2, "r²SCAN-D4": 9.5, "LC-ωPBE-D3(BJ)": 27.6, "ωB97M-V in C-PCM": 36.0}, "energy_without_thermal_terms_by_ωB97M-V_kJ_per_mol": -60.5, "centre": "Si2", "centre's_charge": 0.48, "centre's_neighbours": [{"atoms": "Si2–Cl5", "group": "Cl, which leaves", "length_ang": 4.108, "bond_order": 0, "charge": -0.73, "hydrogen_bonds_accepted": 3}, {"atoms": "Si2–Si1", "group": "SiH₃", "length_ang": 2.354, "bond_order": 0.96, "charge": 0.36}, {"atoms": "Si2–Si3", "group": "SiH₃", "length_ang": 2.35, "bond_order": 0.97, "charge": 0.39}, {"atoms": "Si2–Si4", "group": "SiH₃", "length_ang": 2.353, "bond_order": 0.96, "charge": 0.38}, {"atoms": "Si2–O6", "group": "OH", "length_ang": 1.691, "bond_order": 0.71, "charge": -0.85, "hydrogen_bonds_accepted": 1}]}], "barrier": {"at_25_C_kJ_per_mol": {"ωB97M-V": 54.6, "PBE0-D3(BJ)": 51.2, "r²SCAN-D4": 46.2, "LC-ωPBE-D3(BJ)": 55.8, "ωB97M-V in C-PCM": 60.4}, "range_over_the_methods_kJ_per_mol": 14.2, "that_range_as_percent_of_ωB97M-V's_barrier": 26, "by_ωB97M-V_it_runs": "from the separate reactants to saddle 1", "its_parts_by_ωB97M-V_kJ_per_mol": {"energy_in_a_vacuum": 128.6, "the_continuum": -160.1, "zero_point_energy": 14.9, "thermal_enthalpy": -12.7, "minus_T_times_entropy": 83.9}, "the_same_rise_by_the_structures'_B3LYP-D4_kJ_per_mol": 60.1}, "rates": [{"celsius": 25, "barrier_by_ωB97M-V_kJ_per_mol": 54.6, "log10_of_the_rate_per_second_with_1_mol_per_L_of_etchant": {"ωB97M-V": 3.2, "PBE0-D3(BJ)": 3.8, "r²SCAN-D4": 4.7, "LC-ωPBE-D3(BJ)": 3.0, "ωB97M-V in C-PCM": 2.2}, "log10_of_the_dilute_rate_constant_from_the_separate_reactants_by_ωB97M-V_L_per_mol_s": 3.2}, {"celsius": 80, "barrier_by_ωB97M-V_kJ_per_mol": 69.0, "log10_of_the_rate_per_second_with_1_mol_per_L_of_etchant": {"ωB97M-V": 2.7, "PBE0-D3(BJ)": 3.2, "r²SCAN-D4": 3.9, "LC-ωPBE-D3(BJ)": 2.5, "ωB97M-V in C-PCM": 1.8}}], "net_reaction": {"about": "That bond's reaction with the neutral reagent, between separate molecules in the continuum with no explicit water, each at 1 mol/L but for water, which is pure. Against eight measured equilibria, ωB97M-V's net reactions are 28 kJ/mol (109%) too favourable for the four in which HF replaces a borate's OH, and 6 (47%) off on average for the rest.", "smiles": "O + [SiH3][Si]([SiH3])([SiH3])Cl >> Cl + O[Si]([SiH3])([SiH3])[SiH3]", "free_energy_at_25_C_kJ_per_mol": {"ωB97M-V": 22.1, "PBE0-D3(BJ)": 27.0, "r²SCAN-D4": 20.6, "LC-ωPBE-D3(BJ)": 23.1, "CCSD(T)": 24.1, "ωB97M-V in C-PCM": 15.8}, "energy_without_thermal_terms_by_ωB97M-V_kJ_per_mol": 36.6}, "other_saddles_or_held_points": {"about": "These are the structures' own B3LYP-D4 energies, with no thermal terms, above the reactants' complex. None is on the paths above.", "list": [{"between": ["the products' complex", "an adduct"], "is_a_saddle": true, "energy_kJ_per_mol": 6.6, "changing_bonds_ang": ["Si–Cl 2.96", "O–H 1.19", "O–H 1.23"]}]}, "starts_in_the_search": 11749, "series": ["Si–Cl, with H or SiH₃ on the centre, in which what changes is the number of SiH₃ groups on the centre", "Si(SiH₃)₃–Cl with each etchant"], "structures_ang": {"the separate cluster": ["Si 0.657 1.879 1.065", "Si -0.379 0.236 -0.254", "Si 1.070 -0.647 -1.876", "Si -1.388 -1.443 1.040", "Cl -1.948 1.209 -1.313", "H -0.328 2.460 2.014", "H 1.196 2.957 0.197", "H 1.770 1.257 1.828", "H 1.616 0.451 -2.715", "H 2.188 -1.349 -1.195", "H 0.336 -1.608 -2.739", "H -2.103 -2.399 0.157", "H -0.334 -2.166 1.799", "H -2.352 -0.836 1.992"], "the reactants' complex": ["Si -2.801 -1.326 0.367", "Si -0.684 -2.257 -0.043", "Si 1.080 -1.380 1.232", "Si -0.175 -2.589 -2.314", "Cl -0.792 -4.256 0.777", "O -0.599 0.329 -1.204", "N 2.177 2.672 -0.083", "O -0.521 2.325 0.666", "O 1.936 0.819 -2.178", "O -0.917 1.320 3.167", "H -2.687 -0.122 1.228", "H -3.660 -2.320 1.064", "H -3.459 -0.943 -0.908", "H 0.741 -1.515 2.673", "H 1.373 0.040 0.936", "H 2.298 -2.190 0.961", "H -1.114 -1.839 -3.186", "H 1.211 -2.135 -2.599", "H -0.272 -4.036 -2.641", "H -0.672 1.975 1.581", "H -0.640 1.060 -0.537", "H 2.238 1.994 -0.882", "H 2.419 3.617 -0.400", "H 1.195 2.653 0.278", "H 2.824 2.391 0.661", "H -1.144 3.060 0.557", "H -1.288 0.535 -1.853", "H 2.452 0.002 -2.107", "H 1.022 0.567 -1.899", "H -0.091 1.034 3.589", "H -1.450 0.512 3.100"], "saddle 1": ["Si -0.147 3.657 -0.750", "Si -0.736 1.734 0.444", "Si -2.994 1.361 0.920", "Si 0.842 0.833 1.916", "Cl -0.993 3.470 2.392", "O 1.693 0.077 -1.765", "N -1.065 -2.342 -0.166", "O -0.532 0.451 -0.906", "O 1.417 -3.251 0.858", "O 2.190 -2.476 -1.673", "H -1.256 4.645 -0.755", "H 0.166 3.325 -2.171", "H 1.061 4.293 -0.164", "H -3.565 0.323 0.010", "H -3.792 2.601 0.743", "H -3.160 0.872 2.312", "H 1.922 1.813 2.196", "H 1.482 -0.390 1.349", "H 0.196 0.443 3.195", "H 1.759 0.371 -2.688", "H 1.909 -0.916 -1.749", "H -1.309 -2.884 -1.002", "H -1.840 -2.393 0.505", "H -0.904 -1.351 -0.432", "H -0.197 -2.731 0.265", "H 0.560 0.266 -1.357", "H -1.138 0.541 -1.662", "H 1.758 -2.689 1.572", "H 1.545 -4.165 1.160", "H 3.123 -2.684 -1.838", "H 2.005 -2.802 -0.760"], "the products' complex": ["Si -0.877 2.073 1.337", "Si -1.350 1.148 -0.775", "Si 0.071 2.129 -2.370", "Si -3.605 1.525 -1.333", "Cl -1.412 -2.070 1.778", "O -1.025 -0.511 -0.797", "N 1.545 -1.036 2.485", "O 2.761 -0.002 0.083", "O 0.865 -3.633 0.265", "O 1.245 -1.633 -1.269", "H -1.842 1.623 2.374", "H -0.956 3.555 1.229", "H 0.496 1.703 1.770", "H -0.074 1.466 -3.693", "H -0.281 3.566 -2.507", "H 1.491 2.023 -1.940", "H -3.910 1.010 -2.694", "H -3.884 2.986 -1.301", "H -4.503 0.847 -0.360", "H 2.560 0.918 -0.159", "H -1.259 -1.029 0.024", "H 2.079 -1.865 2.770", "H 1.549 -0.355 3.252", "H 1.986 -0.615 1.642", "H 0.561 -1.319 2.275", "H 3.726 -0.088 0.007", "H 1.906 -1.024 -0.799", "H 0.562 -4.432 -0.196", "H 0.084 -3.310 0.775", "H 0.344 -1.163 -1.180", "H 1.149 -2.486 -0.690"]}, "run_times": ["search by a learned potential (OrbMol-v2) plus a model of solvation (31 atoms): 966 s on 32 vCPUs (AMD EPYC).", "convergence of saddles, with the descents to their ends, by B3LYP-D4 in C-PCM water, in PySCF, 6 runs (31 atoms): 206 to 1,028 s each on 16 vCPUs (AMD EPYC).", "relaxation of the lowest candidates by B3LYP-D4 in C-PCM water, in PySCF, 2 runs (31 atoms): 621 to 683 s each on 16 vCPUs (AMD EPYC, Intel Xeon).", "vibrations by B3LYP-D4 in C-PCM water, in PySCF, 3 runs (31 atoms): 658 to 823 s each on 32 vCPUs (AMD EPYC, Intel Xeon).", "search by a learned potential (OrbMol-v2) plus a model of solvation, 3 runs (14 to 17 atoms): 21 to 461 s each on 16 vCPUs (AMD EPYC, Intel Xeon).", "relaxation of the lowest candidates by B3LYP-D4 in C-PCM water, in PySCF, 5 runs (2 to 17 atoms): 16 to 159 s each on 4 vCPUs (AMD EPYC).", "vibrations by B3LYP-D4 in C-PCM water, in PySCF, 2 runs (14 to 15 atoms): 125 to 177 s each on 16 vCPUs (AMD EPYC).", "vibrations by B3LYP-D4 in C-PCM water, in PySCF, 3 runs (2 to 17 atoms): 7 to 412 s each on 4 vCPUs (AMD EPYC).", "search by a learned potential (OrbMol-v2) plus a model of solvation, 2 runs (2 to 3 atoms): 9 to 10 s each on 4 vCPUs (AMD EPYC).", "def2-TZVPD single points in PySCF, in four functionals in SMD water, and in ωB97M-V also in C-PCM and a vacuum, 8 runs (2 to 31 atoms): 9 to 1,064 s each on 4 vCPUs (AMD EPYC)."]}